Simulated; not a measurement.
{"formula": "CsRb2UF6", "space_group": "R3", "property": "refractive index and optical absorption", "method": {"name": "r²SCAN+U by independent particles, moved to HSE06's gap, without excitons, local fields, phonons or spin–orbit coupling", "program": "dft", "known_error": "We have no test on magnets, and in our tests on 54 other crystals with direct gaps over 1.2 eV, it missed the refractive index measured below the gap by 3% on average."}, "notes": ["In a magnet one shift for all transitions is crude, and those within an ion's own shell, which colour many such crystals, are missing. With uranium, spin–orbit coupling could lower the edge by anything from almost nothing to about 1.2 eV, and no value from this spectrum is corrected for that. If p, d or f levels of uranium form a band edge, spin–orbit coupling mixes them, which can brighten a weak or forbidden transition, though not one that parity forbids, and can shrink the spread between polarisations. r²SCAN+U misplaces the f levels of uranium, so the transitions from or to them are unreliable.", "Spin–orbit coupling, which is left out, splits a partly filled f shell, and may change the gap and this spectrum markedly.", "The onsets share the error of HSE06's gap. We have no test on such magnets, and in our tests on four magnetic dioxides of actinides HSE06 missed the measured gap by 0.3 eV on average.", "The remaining notes are on the crystal's structure and ground state.", "The ground state's moments on uranium are the spins alone, without the orbital moments that spin–orbit coupling brings. The real moments on uranium, and their order, may be quite different, or they may vanish.", "In our tests on UO₂, CeO₂ and CeF₃, the gap in r²SCAN+U was about 1 to 3 eV too narrow (against the measured gaps in Chen and Kaltsoyannis, J. Phys. Chem. C 126, 11426, 2022; Lukens et al., Chemical Science, 2023; and Itoh et al., Journal of Luminescence, 2009).", "With spin–orbit coupling a gap in r²SCAN+U is usually too narrow, so it needn't be nearer the real one than the gap without.", "r²SCAN+U can choose the wrong magnetic order, or give one to a crystal that really has none."], "caution": "Some of these results are doubtful; see the notes after them.", "values": {"refractive_index_at_long_wavelengths": 1.48, "electronic_permittivity": 2.2, "refractive_index_at_589_nm": 1.5, "refractive_index_at_589_nm_by_polarisation": {"across c": 1.5, "along c": 1.49}, "birefringence_at_long_wavelengths": 0.004, "birefringence_at_589_nm": 0.01, "abbe_number": null, "onset_of_direct_absorption_at_1_per_μm_eV": 3.07, "onset_above_band_gap_eV": 1.69, "onset_of_direct_absorption_at_10_per_μm_eV": 3.76, "direct_absorption_at_589_nm_per_μm": 0.32, "efficiency_of_an_ideal_solar_cell_0.5_μm_thick_by_direct_absorption_percent": 8.4}, "structure": {"cell": {"a": 6.943, "c": 17.463}, "sites": [["Cs", "3a", 0, 0, 0], ["Rb", "3a", 0, 0, 0.2225], ["Rb", "3a", 0, 0, 0.7322], ["U", "3a", 0, 0, 0.5125], ["F", "9b", 0.0583, 0.3476, 0.1181], ["F", "9b", 0.0866, 0.6745, 0.2676]], "relaxed_in": "r²SCAN+U (U = 1 eV on uranium)", "starting_structure": "a calculated one from the Alexandria database"}, "ground_state": {"method": "r²SCAN+U", "program": "dft", "energy_above_hull_meV_per_atom": 45, "magnetic_order": "ferromagnetic", "kind_of_order_is_decided_in_this_method": false}, "notes_on_the_results": {"notes": ["Every transition is moved up by 0.66 eV, which makes the least direct gap 1.41 eV, as in HSE06. That is also its band gap, to within 0.02 eV.", "The transition across r²SCAN+U's least direct gap, at Γ, is forbidden or nearly so: its Kane energy 2|p|²/m is under 0.01 eV. No transition at that point up to 3.0 eV higher has a mean Kane energy of 1 eV.", "Direct absorption that is under 1 per μm, but can still matter in a thick piece, begins at the least direct gap of 1.41 eV.", "Some polarisation reaches 1 per μm at 2.94 eV, and at 3.15 eV all of them do, a spread of 0.21 eV. By axis, it is first reached at 2.94 eV across c and 3.15 eV along c. In between, the strongest absorption falls back to 0.85 per μm, at 3.01 eV.", "Up to 8 eV, the mean ε₂, smoothed by 0.1 eV, has a peak of 0.50 at 3.7 eV.", "Light of 589 nm lies above the direct gap, so the index there is the real part of a complex one, which we haven't tested and which can change fast with the wavelength. The mean index rises by 0.0131 from 656 to 486 nm, for an Abbe number of 38.4, which doesn't count, since the crystal absorbs at or near those wavelengths.", "Sunlight (AM1.5G) offers 33.3 mA/cm² above the band gap of 1.39 eV, of which a film 500 nm thick on a mirror, with no reflection at its front, absorbs 8.6. With only the radiative loss of a perfect absorber with that gap, a film's efficiency would be 8.4%.", "The remaining notes are on the crystal's structure and ground state.", "The crystal's relaxation began in space group P1 with 10 atoms in the primitive cell, and ended within 0.03 Å of the higher symmetry of space group R3.", "The magnetic order is undecided, since the lowest states are too close to rank with confidence."]}, "run_times": {"this_property": ["HSE06 single point with band energies, 2 runs (10 atoms, 3×3×3 k-mesh, bands at 10 k-points, spin-polarised): 3.1 to 4.9 min each on 16 vCPUs.", "PBEsol+U single point, 2 runs (10 atoms, 12 k-points, spin-polarised): 7 to 36 s each on 4 vCPUs (AMD EPYC).", "PBEsol+U search for the lowest filling of the orbitals (10 atoms, 12 k-points, spin-polarised, light settings): 36 s on 4 vCPUs (AMD EPYC).", "r²SCAN+U single point with independent-particle optics, 2 runs (10 atoms, 180 k-points, spin-polarised): 66 s (1 k-point for the optics, 28 empty bands) and 7.6 min (57 empty bands, k·p interpolation between the k-points) on 16 vCPUs (AMD EPYC).", "Together these used 4.5 vCPU-hours."]}}